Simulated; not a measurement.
{"formula": "As2S3", "space_group": "P2_1/c", "property": "a calculation that gave no result", "of": {"calculation": "a search for hops in a learned potential", "settings": {"ion": "S", "by": "vacancy"}}, "method": {"name": "a search for hops in a learned potential, for the crystal as relaxed in r²SCAN+rVV10", "program": "UPET 0.3.1, and the DFT code"}, "notes": ["The remaining notes are on the crystal's structure and ground state.", "The gap in r²SCAN+rVV10 is typically 20 to 30% too narrow, by our tests."], "structure": {"cell": {"a": 4.28, "b": 9.634, "c": 12.196, "beta": 110.07}, "sites": [["As", "4e", 0.0992, 0.3075, 0.2342], ["As", "4e", 0.3762, 0.179, 0.0129], ["S", "4e", 0.0569, 0.7061, 0.1224], ["S", "4e", 0.1672, 0.1028, 0.1517], ["S", "4e", 0.3865, 0.6222, 0.9007]], "relaxed_in": "r²SCAN+rVV10", "starting_structure": "a measured one from the Crystallography Open Database"}, "ground_state": {"method": "r²SCAN+rVV10", "program": "dft", "energy_above_hull_meV_per_atom": 0, "magnetic_order": "none"}, "notes_on_the_results": {"notes": ["No barrier is given for S by vacancies, since the search in the learned potential failed to reach the saddle of a hop that may decide the barrier, and a second search, in PET-OMat, gave no sound path either. So DFT had no sound path to calculate. The search ran in the learned potential PET-MAD, in a supercell of 80 atoms that repeats every 12.9 Å, with the crystal's lattice held. The vacancy and its saddles were then relaxed again in a cell of 320 atoms (19.3 Å), whose energies are given. The potential has no notion of charge. The vacancy is lowest at S3. It is 0.14 eV higher at S2 and 0.79 eV higher at S1 (1 atom of As has moved 1.6 Å). Energies are counted from the vacancy's lowest form. The vacancy's lowest hops are one from S3 to S1, of 3.30 Å, with its saddle at 1.84 eV; one from S3 to S3, of 4.28 Å along a, at 2.01 eV; one from S3 to S1, of 3.60 Å, at 2.11 eV; one from S3 to S2, of 3.58 Å, at 2.16 eV; one from S2 to S2, of 4.28 Å along a, at 2.23 eV. Of 18 candidate hops, 9 were followed to a saddle. As the potential relaxes them, without DFT, the hops that it followed to a saddle cross the crystal along a at 2.01 eV, which is at best an upper limit. That figure doesn't count as a value. Halfway along, and roughly relaxed by the potential in the smaller cell, 2 hops whose saddles weren't reached lie at 1.23 eV and 1.44 eV. The search broke down there, so that is no result. Their bands had their highest images at 3.81 eV and 4.85 eV when given up, which is no result either. The search was then repeated with PET-OMat as the potential. As the potential relaxes them, without DFT, the hops that it followed to a saddle cross the crystal along a at 1.68 eV, which is at best an upper limit. That figure doesn't count as a value. Halfway along, and roughly relaxed by the potential in the smaller cell, 2 hops whose saddles weren't reached lie at 1.34 eV and 1.34 eV. The search broke down there, so that is no result. Their bands had their highest images at 4.04 eV and 7.25 eV when given up, which is no result either. Every barrier, place, length and energy here, but the perfect crystal's, comes from structures that the learned potential relaxed and DFT didn't. Fixed settings of the search for hops, unless a run says otherwise: BFGS relaxes the defect's forms to 0.015 eV/Å or for 150 steps, whichever comes first. A band starts with 5 to 9 images between its ends, and has springs of 1 eV/Å² and the improved tangent. FIRE moves it to 0.3 eV/Å or for 25 steps, and then, with its top image climbing and looser limits for the others, to 0.04 eV/Å or for 80 steps. A band that passes a resting place is split there. A top image that hasn't settled is then moved on its own, by BFGS. A hop is given up if its ends relax to other places, if over 0.12 eV/Å is left on its top image, or if an atom jumps over 2.2 Å between images. In a larger cell BFGS relaxes each form and saddle to 0.01 eV/Å or for 110 steps, with a saddle kept from moving along its band. Any band still running 120 minutes into the search is stopped, and so is any relaxation at 180 minutes. Within one search, any second potential only recalculates the energies, with no atom moved, and its figures aren't given here."]}, "run_times": {"this_calculation": ["The learned potential PET-MAD, relaxations and nudged elastic bands for a vacancy's hops (79 atoms, at least 9 paths, minima and saddles relaxed again with 319 atoms): 24 min on 16 vCPUs (Intel Xeon).", "The learned potential PET-OMat, relaxations and nudged elastic bands for a vacancy's hops (79 atoms, at least 10 paths, minima and saddles relaxed again with 319 atoms): 26 min on 16 vCPUs (AMD EPYC).", "Together these used 14 vCPU-hours."]}}